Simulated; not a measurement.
{"formula": "CaSbAsO6", "space_group": "P-31c", "property": "Seebeck coefficient against doping and temperature", "of": {"carriers": "holes"}, "method": {"name": "Boltzmann equation at a constant relaxation time, on HSE06's bands with spin–orbit coupling, as our own script fitted them to its levels and r²SCAN's", "program": "The DFT code and BoltzTraP2 26.3.1", "known_error": "In our only tests with gaps over 1 eV in r²SCAN, on three oxides and TiCoSb, whose gaps reach 2.2 eV, it fell short of all 14 measured coefficients, typically by a third."}, "notes": ["BoltzTraP2 interpolated the bands from 57 k-points that symmetry leaves distinct, and misses further points near the edges by about 5 meV.", "Each mass is that of one parabolic band with as many holes and the same conductivity or Seebeck coefficient.", "The values without an axis are for grains of all orientations side by side.", "While one sign of carrier conducts, the coefficient depends on how the relaxation time changes with energy, and not on its length. The second set of values has scattering in proportion to the density of states, which in doped crystals missed measurements by more, nearly always falling short, and sometimes had the wrong sign.", "Doping only moves the Fermi level in the static crystal's bands, which is crude at 10²¹ per cm³. Phonon drag and polarons are left out, and whether the crystal can be so doped or so heated isn't calculated.", "The remaining notes are on the crystal's structure and ground state.", "The gap in r²SCAN is typically 20 to 30% too narrow, by our tests."], "caution": "Some of these results are doubtful; see the notes after them.", "structure": {"cell": {"a": 5.058, "c": 10.092}, "sites": [["Ca", "2b", 0, 0, 0], ["Sb", "2c", "1/3", "2/3", 0.25], ["As", "2d", "2/3", "1/3", 0.25], ["O", "12i", 0.021, 0.3829, 0.6453]], "relaxed_in": "r²SCAN", "starting_structure": "a calculated one from the Alexandria database"}, "values": {"net_doping_per_cm3": [1e+18, 1e+19, 1e+20, 1e+21], "seebeck_coefficient_microvolt_per_K": {"300 K": [772, 574, 376, 187], "600 K": [858, 660, 462, 266], "900 K": [902, 703, 505, 308]}, "seebeck_coefficient_with_scattering_by_density_of_states_microvolt_per_K": {"300 K": [700, 501, 304, 118], "600 K": [806, 608, 410, 217], "900 K": [875, 677, 479, 285]}, "seebeck_coefficient_by_axis_microvolt_per_K": {"a": {"300 K": [791, 593, 395, 204], "600 K": [868, 669, 471, 274], "900 K": [909, 711, 512, 315]}, "c": {"300 K": [752, 554, 357, 167], "600 K": [847, 648, 450, 256], "900 K": [891, 693, 494, 297]}}, "conductivity_over_relaxation_time_1e18_per_ohm_m_s": {"300 K": [0.0047, 0.047, 0.46, 4.1], "600 K": [0.0026, 0.026, 0.26, 2.5], "900 K": [0.0019, 0.019, 0.19, 1.8]}, "conductivity_over_relaxation_time_by_axis_1e18_per_ohm_m_s": {"a": {"300 K": [0.0036, 0.036, 0.35, 3.3], "600 K": [0.0022, 0.022, 0.22, 2.1], "900 K": [0.0017, 0.017, 0.17, 1.6]}, "c": {"300 K": [0.0069, 0.069, 0.68, 5.6], "600 K": [0.0034, 0.034, 0.34, 3.1], "900 K": [0.0024, 0.024, 0.24, 2.3]}}, "fermi_level_below_the_valence_band_top_eV": {"300 K": [-0.17, -0.11, -0.05, 0.01], "600 K": [-0.42, -0.3, -0.18, -0.05], "900 K": [-0.67, -0.5, -0.32, -0.13]}, "conductivity_mass_in_electron_masses": {"300 K": [6.0, 6.0, 6.1, 6.9], "600 K": [11, 11, 11, 11], "900 K": [15, 15, 15, 15]}, "seebeck_mass_in_electron_masses": {"300 K": [8.7, 8.7, 8.7, 8.6], "600 K": [8.4, 8.4, 8.4, 8.4], "900 K": [7.9, 7.9, 7.9, 7.8]}, "highest_power_factor_over_relaxation_time_1e10_W_per_m_K2_s": {"300 K": 14, "600 K": 17, "900 K": 17}, "doping_at_that_power_factor_per_cm3": {"300 K": 1e+21, "600 K": 1e+21, "900 K": 1e+21}, "seebeck_coefficient_at_that_power_factor_microvolt_per_K": {"300 K": 187, "600 K": 266, "900 K": 308}, "gap_of_these_bands_eV": 5.09}, "ground_state": {"method": "r²SCAN", "program": "dft", "energy_above_hull_meV_per_atom": 15, "magnetic_order": "none"}, "notes_on_the_results": {"notes": ["The holes are so heavy that they may hop rather than move in bands, which the calculation assumes.", "The bands are r²SCAN's, corrected by a fit to HSE06's own levels at 38 k-points. Near the edges the fit misses a point that is left out of it by about 7 meV, on average.", "The bands have a gap of 5.09 eV, against a gap of 3.93 eV in r²SCAN with spin–orbit coupling.", "Within 0.3 eV of their top, the valence bands have maxima at a point near k = (0.33, 0.33, 0.47) (2 valleys), at a point near k = (0.17, 0.15, 0.19) (one valley, 0.09 eV lower), at a point near k = (0.33, −0.17, 0.17) (one valley, 0.14 eV lower), at a point near k = (0.24, −0.12, 0.11) (6 valleys, 0.18 eV lower) and further off at other points. Here k is in the reciprocal axes of the conventional cell. Near the valence band's top the fit misses one of HSE06's own levels by 27 meV, so a valley there may be only the fit's, and the holes' masses and coefficients may be well off. Valleys with a barrier of under 15 meV between them count as one.", "The highest power factor is sought among the dopings of 10¹⁷ to 10²¹ per cm³ that give the coefficient the carriers' own sign, and leave the Fermi level within 0.5 eV of the gap. At 300, 600 and 900 K it is still rising at one of those limits."]}, "run_times": {"this_property": ["r²SCAN+SOC single point with band energies, 5 runs (18 atoms, 48 k-points): from 6 s (bands at 4 k-points) to 40 s (bands at 67 k-points) on 16 vCPUs, summing to 1.7 min.", "Gaussian-process model of a hybrid's correction to the bands, 3 runs: 1 to 2 s each on 4 vCPUs (AMD EPYC), summing to 4 s.", "HSE06+SOC single point with band energies, 4 runs (18 atoms, 32 k-points, light settings): from 91 s (bands at 6 k-points) to 3.2 min (bands at 9 k-points) on 32 vCPUs (Intel Xeon), summing to 8.9 min.", "BoltzTraP2, band interpolation and Boltzmann transport (18 atoms, 17 bands, 57 irreducible k-points): 8 s on 4 vCPUs (AMD EPYC).", "BoltzTraP2, band interpolation and search for valleys (18 atoms, 17 bands, 57 irreducible k-points): 4 s on 4 vCPUs (AMD EPYC).", "Together these used 5.2 vCPU-hours."]}}